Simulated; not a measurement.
{"formula": "CaRhIr2Al4", "space_group": "R-3m", "property": "plasma frequency and Fermi velocity", "method": {"name": "r²SCAN", "program": "The DFT code and BoltzTraP2 26.3.1", "known_error": "In our tests on 28 metals, its plasma frequencies missed the measured ones by 13% in the median and were mostly too high, most of all in the magnets Fe and FeSn, at 1.7 and 2.6 times the measured."}, "notes": ["BoltzTraP2 interpolated the bands from 198 irreducible k-points. The sums over the Fermi surface are at 300 K, without spin–orbit coupling. The plasma frequency is Drude's, unscreened. All electrons are taken to have one mean free path λ, which isn't calculated. Correlations that make electrons heavier are left out."], "values": {"plasma_frequency_eV": 3.46, "rms_fermi_velocity_1e5_m_per_s": 7.92, "resistivity_times_mean_free_path_1e-16_ohm_m2": 34.8, "lowest_plasma_frequency_eV": 1.28, "highest_plasma_frequency_eV": 4.14, "resistivity_times_mean_free_path_along_best_axis_1e-16_ohm_m2": 24.9, "resistivity_times_mean_free_path_along_worst_axis_1e-16_ohm_m2": 170}, "structure": {"cell": {"a": 4.204, "c": 26.202}, "sites": [["Ca", "3a", 0, 0, 0], ["Rh", "3b", 0, 0, 0.5], ["Ir", "6c", 0, 0, 0.2357], ["Al", "6c", 0, 0, 0.133], ["Al", "6c", 0, 0, 0.4072]], "relaxed_in": "r²SCAN", "starting_structure": "a calculated one from the Alexandria database"}, "ground_state": {"method": "r²SCAN", "program": "dft", "energy_above_hull_meV_per_atom": 70, "magnetic_order": "none"}, "notes_on_the_results": {"notes": ["The plasma frequency is 4.14 eV in the ab plane and 1.28 along c, with a root mean square of 3.46. On their own k-mesh, these sums have 0.12 states per eV and atom at the Fermi level.", "The resistivity times λ is 24.9 × 10⁻¹⁶ Ω m² in the ab plane and 170 along c, with a harmonic mean of 34.8."]}, "run_times": {"this_property": ["r²SCAN single point with band energies (8 atoms, 392 k-points, bands at 80 k-points): 15 s on 4 vCPUs (AMD EPYC).", "r²SCAN single point with band energies, 2 runs (8 atoms, 392 k-points): 8 s (bands at 198 k-points) and 13 s (bands at 320 k-points) on 16 vCPUs (AMD EPYC).", "BoltzTraP2, band interpolation and Boltzmann transport, 2 runs (8 atoms, 4 bands): 7 s (80 irreducible k-points) and 8 s (198 irreducible k-points) on 4 vCPUs (Intel Xeon).", "Together these used 7.6 vCPU-minutes."]}}